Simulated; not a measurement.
{"formula": "TbH2", "space_group": "Fm-3m", "property": "optical response and colour of a metal", "method": {"name": "r²SCAN", "program": "our DFT code", "known_error": "In our tests on 21 metals, its reflectance near 633 nm missed the measured one by 4 percentage points in the median, but by 19 to 28 in copper, TiN and AuAl₂, and in an earlier test by 38 in VN."}, "notes": ["The spectrum is that of independent particles, without local fields or spin–orbit coupling. The free electrons' damping isn't calculated, but taken as 0.1 eV. The transitions between bands are smeared by 0.1 eV, and their lifetimes, which would smooth peaks and dips, are left out.", "A reflectance is a flat surface's at normal incidence, and the colour is that of its mirror reflection in daylight. They and ε are means over polarisations. The film is free-standing and has that mean ε, and the sunlight is AM1.5G. The sphere is far smaller than the wavelength, and a value for a range is a mean over photon energy. The dip is the lowest clear local minimum from 390 to 750 nm, and its place is only rough.", "The 4f electrons of Tb are held in the core, so every transition from or to them is missing.", "The lowest plasmon is taken as the first energy at which ε₁ rises through zero with an ε₂ under 2, or under 5 if that zero is sharp. The strongest peak of energy loss can lie far higher.", "The remaining notes are on the crystal's structure and ground state.", "Tb is calculated as trivalent, with its 4f electrons held in the core, so their moment and levels are left out. Its PAW file is pslibrary's, regenerated with an added f projector that was set by agreement with VASP."], "values": {"unscreened_plasma_energy_of_free_electrons_eV": 4.76, "lowest_plasmon_eV": 1.68, "interband_onset_eV": 2.1, "width_of_clear_window_above_plasmon_eV": 0.42, "reflectance_percent": {"450 nm": 29, "550 nm": 22, "633 nm": 9, "650 nm": 6}, "permittivity_at_633_nm": {"ε1": 3.4, "ε2": 0.4}, "dip_in_reflectance": {"wavelength_nm": 700, "reflectance_percent": 1}, "interband_ε2": {"0.5 eV": 0.0, "0.75 eV": 0.0, "1 eV": 0.0, "1.25 eV": 0.0, "1.5 eV": 0.0, "2 eV": 0.23, "3 eV": 7.5, "5 eV": 4.8}, "colour_CIELAB": {"L*": 52, "a*": -10, "b*": -15, "C*": 18}, "sunlight_absorbed_by_an_opaque_piece_percent": 49, "daylight_through_a_10_nm_film_percent": 73, "absorption_of_a_small_sphere_in_water_um2_per_um3": {"400 to 700 nm": 9.2, "700 to 1350 nm": 31}, "mean_interband_ε2_from_800_to_2500_nm": 0.0}, "structure": {"cell": {"a": 5.225}, "sites": [["Tb", "4a", 0, 0, 0], ["H", "8c", 0.25, 0.25, 0.25]], "relaxed_in": "r²SCAN", "starting_structure": "a measured one from the Crystallography Open Database"}, "ground_state": {"method": "r²SCAN", "program": "our DFT code", "energy_above_hull_meV_per_atom": 0, "magnetic_order_without_4f_moments": "none"}, "notes_on_the_results": {"notes": ["With the transitions between bands, the lowest plasmon lies at 1.68 eV, where the mean ε₁ rises through zero and ε₂, with the free electrons' part, is 0.47.", "Up to 8 eV, the mean ε₂ of the transitions between bands has local peaks of 12 at 3.2 eV, 6.1 at 5.2 eV and 3.7 at 7.2 eV. It first reaches 1 at 2.10 eV. It stays under 1 from the plasmon up to 2.10 eV, which is a clear window of 0.42 eV.", "Between 0.5 and 5 eV, a small sphere of it in water absorbs with its most prominent peak at 1.44 eV, where its cross-section for each volume is 202 μm² per μm³ and ε is −3.5 + 0.75i. The sphere's plasmon needs ε₁ near −3.5 and a small ε₂."]}, "run_times": {"this_property": ["Our DFT code, r²SCAN single point with independent-particle optics (3 atoms, 12×12×12 k-mesh, 18 empty bands): 19 s on 4 vCPUs (AMD EPYC)."]}}